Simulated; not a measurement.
{"material": "amorphous SiO₂/largely crystalline HfO₂ with an oxide layer of 50% Ge and 50% Nb", "family": "dipole layers between amorphous silica and largely crystalline hafnia", "design": {"dopant": "Nb", "codopant": "Ge", "share": 50}, "added_cations_1e14_per_cm2": {"Ge": 3.63, "Nb": 3.63}, "method": "Learned potentials made this structure. NEP89 quenched the two films, and PET-MAD relaxed them, and then, with every mass set to 25 u, melted the middle of the stack at 5000 K, held it at 3200 K for 4.5 ps, cooled it to 1400 K in 9 ps and then to 100 K, and relaxed it. r²SCAN at 500 eV (PAW, Γ point, dipole correction) then relaxed it for up to 12 steps, towards 0.12 eV/Å. Atoms tagged 0 stayed where the potentials put them, and those tagged 2 moved as one body. The undoped stacks' and crystalline oxides' values were calculated beforehand in the DFT code, with the same PAW files. A threshold shift is the vacuum step of a blank, which is the same stack with a layer of HfO₂, less this stack's.", "check_against_measurements": "This method missed its check: for six elements, differences between mean shifts were 0.32 V off, where 0.25 was allowed and predicting no change gives 0.44. That supports a large change's direction, and not its size. The other quantities are unchecked. No measured shift was compared for Ge. No measured shift was compared for Nb.", "limits": "There is no silicon channel, gate metal or fixed charge, and the layer was put at the interface by hand. The potentials have no explicit long-range electrostatics. PET-MAD's energies favour large dipoles more than r²SCAN's do, so it probably exaggerates differences between layers. The slab's free faces can set its gap. The melt's height is fixed by an assumed volume for each oxide, which the added thickness mostly repeats.", "note": "This is one small glass. Its step scatters from glass to glass by 0.6 to 1.2 V, depending on the layer, so only the mean of many is a prediction. A state's shares are as the DFT code divides it among the atoms, and another division would give other shares.", "zero_of_the_shifts": "The blank only adds HfO₂ to HfO₂, which should shift nothing, yet its vacuum step lies 0.26 ± 0.05 V from that of the stack with no layer, for an unknown cause. So the zero of these shifts is unsure by about that much, and those from the blank were mostly more negative than the measured ones. This layer's mean shift is negative from the blank and positive from the stack with no layer, so the calculation doesn't show which way it moves a threshold.", "threshold_shift_of_all_cells_V": {"mean": -0.135, "standard_error": 0.064, "cells": 125, "mean_from_the_stack_with_no_layer": 0.124}, "r2SCAN": {"vacuum_step_hafnia_less_silica_eV": -1.304, "slab_gap_eV": 3.706, "highest_filled_state_shares": {"Si": 0.0, "O": 0.95, "Hf": 0.05, "Nb": 0.0, "Ge": 0.0}, "lowest_empty_state_shares": {"Si": 0.01, "O": 0.33, "Hf": 0.08, "Nb": 0.57, "Ge": 0.02}, "threshold_shift_V": -0.223, "largest_force_left_eV_per_angstrom": 0.12, "dopants": {"Ge": {"effective_coordination_number": 3.9, "oxygen_bond_angstrom": 1.749, "share_of_its_oxygens_on_Si": 0.21, "share_of_its_oxygens_on_Hf": 0.43}, "Nb": {"effective_coordination_number": 4.49, "oxygen_bond_angstrom": 1.915, "share_of_its_oxygens_on_Si": 0.11, "share_of_its_oxygens_on_Hf": 0.68}}, "Si_O_Si_bridges": 45, "oxygens_on_one_Si": 6, "O_O_bonds": 0}, "structure_from_the_learned_potentials": {"cell_angstrom": [10.5, 10.5, 30.0], "elements": "Si Si O O Si O Si O Si Si O O O O O O Si O O Si O O Si O O O O O Si O O O O Si O O Si Si O O Si O Si Si O O Si Si O O O O O O Si O O O O O O O Si O O Si O Si Si O O Si O O O Hf Hf O Hf Hf O Hf Hf O O O O O O Hf O O O O O O O O O Hf Hf O O O Hf Hf O O O Hf O O O O Hf O Hf O O Hf Hf O Hf Hf Hf Hf O O O O O Hf O Hf O O O O O Hf O O O Hf O O O O Nb O Ge Nb O Nb O O O Nb O Ge O O O Ge O O O Ge O O", "tags": "10101111000111100010000110110000000110011110001110101001110001100001000111221222111212212211122122212112111212222121112212112121112222112121112211111111111111111111111111", "positions_angstrom": [[0.373, 3.908, 11.951], [3.743, 7.962, 6.4], [7.924, 6.807, 12.786], [6.683, 7.696, 8.295], [9.438, 6.44, 12.309], [1.245, 7.88, 9.701], [6.813, 0.275, 12.046], [2.715, 5.616, 9.451], [7.82, 4.75, 7.453], [2.595, 2.684, 7.73], [5.491, 1.182, 6.567], [2.702, 0.858, 12.906], [6.322, 4.395, 12.742], [5.595, 1.151, 12.815], [6.046, 10.152, 10.742], [7.615, 5.301, 8.972], [2.109, 6.927, 8.71], [10.08, 1.79, 8.566], [6.102, 6.419, 10.798], [6.416, 6.373, 9.18], [4.412, 10.348, 8.529], [3.906, 3.559, 8.049], [4.159, 0.345, 6.992], [8.268, 0.971, 11.612], [5.364, 8.346, 13.851], [9.396, 4.462, 7.29], [1.8, 4.675, 11.879], [4.136, 1.41, 10.745], [6.806, 7.455, 6.683], [1.114, 6.364, 7.578], [6.284, 1.548, 9.063], [2.072, 2.208, 9.166], [2.573, 7.153, 5.548], [4.028, 4.717, 9.17], [5.128, 5.672, 8.517], [0.068, 3.491, 10.426], [10.119, 8.071, 9.839], [6.64, 1.864, 7.498], [7.368, 5.939, 6.428], [2.302, 5.156, 14.323], [1.147, 1.177, 13.411], [9.658, 4.834, 12.455], [9.73, 0.186, 11.572], [9.496, 8.738, 6.755], [3.752, 9.564, 6.1], [1.523, 3.654, 7.056], [4.047, 1.646, 12.364], [0.572, 2.133, 9.738], [4.135, 5.742, 12.564], [0.493, 5.216, 5.36], [4.714, 4.21, 10.562], [6.892, 3.44, 7.22], [0.613, 2.64, 12.919], [9.544, 8.254, 8.317], [1.056, 6.641, 5.986], [9.596, 6.805, 10.72], [9.608, 9.31, 10.743], [0.438, 0.95, 10.793], [3.296, 7.754, 7.965], [2.926, 1.389, 6.839], [8.011, 1.134, 7.1], [10.491, 0.067, 13.017], [3.006, 4.631, 12.945], [10.473, 7.84, 5.803], [5.292, 7.533, 6.068], [9.605, 1.288, 7.072], [10.063, 10.273, 6.69], [5.166, 0.603, 9.763], [0.107, 3.94, 6.352], [7.954, 8.522, 6.213], [10.096, 2.412, 5.964], [5.393, 5.219, 11.671], [0.577, 0.579, 18.088], [8.121, 5.558, 17.387], [1.938, 4.037, 22.823], [8.658, 0.536, 24.205], [4.757, 4.024, 20.486], [4.656, 7.542, 22.629], [3.411, 0.538, 24.214], [6.072, 2.288, 23.104], [5.454, 9.232, 20.433], [9.999, 7.552, 20.545], [1.981, 0.821, 16.651], [9.908, 4.04, 22.618], [2.689, 0.284, 20.023], [9.907, 0.539, 22.622], [4.707, 2.292, 24.581], [5.392, 0.544, 18.5], [4.657, 0.542, 22.626], [0.824, 5.788, 23.104], [3.108, 9.842, 16.102], [9.641, 2.129, 19.576], [1.088, 2.37, 21.063], [9.906, 7.54, 22.619], [1.937, 7.54, 22.824], [9.924, 5.641, 15.542], [9.955, 2.291, 24.579], [7.515, 9.289, 24.628], [7.514, 5.784, 24.633], [6.624, 9.274, 18.503], [6.072, 9.288, 23.106], [3.401, 5.488, 20.265], [1.112, 1.241, 15.007], [2.264, 2.289, 24.64], [7.344, 5.779, 19.358], [9.808, 7.021, 17.055], [3.503, 5.037, 17.561], [2.265, 9.289, 24.639], [0.396, 9.297, 20.89], [3.409, 7.539, 24.216], [7.186, 0.538, 22.813], [4.657, 4.046, 22.629], [1.937, 0.539, 22.826], [2.934, 7.634, 19.18], [0.824, 2.288, 23.108], [5.756, 2.279, 21.047], [5.311, 5.701, 16.935], [3.971, 2.591, 19.34], [9.956, 9.285, 24.579], [8.66, 7.535, 24.205], [10.429, 3.929, 20.415], [7.513, 2.286, 24.627], [4.554, 0.719, 20.341], [4.477, 7.322, 20.332], [0.823, 9.288, 23.107], [5.106, 2.486, 17.649], [7.187, 4.038, 22.814], [5.797, 4.414, 18.657], [7.464, 9.608, 12.927], [3.459, 2.038, 16.714], [7.183, 7.536, 22.821], [3.409, 4.038, 24.215], [9.956, 5.786, 24.576], [8.66, 4.036, 24.203], [0.508, 5.858, 21.059], [8.112, 7.556, 19.919], [4.706, 5.789, 24.59], [0.242, 7.053, 18.774], [2.264, 5.789, 24.635], [0.752, 0.635, 20.082], [8.617, 4.65, 20.159], [5.93, 5.794, 20.935], [4.708, 9.291, 24.585], [6.07, 5.786, 23.112], [0.012, 8.56, 15.904], [7.184, 2.357, 17.618], [7.972, 3.703, 14.865], [2.608, 7.969, 14.341], [1.36, 6.787, 14.704], [8.081, 8.185, 15.053], [6.451, 4.473, 14.501], [2.177, 5.954, 18.466], [1.44, 6.572, 16.682], [8.791, 1.567, 17.93], [9.746, 3.101, 17.008], [8.413, 8.509, 17.491], [0.126, 7.089, 13.243], [4.416, 8.675, 15.503], [5.433, 3.853, 15.903], [8.934, 9.384, 15.971], [4.083, 7.131, 16.358], [8.044, 0.091, 18.898], [1.096, 4.494, 18.884], [7.083, 8.07, 13.654], [5.743, 7.15, 18.605], [3.75, 3.163, 12.948], [6.289, 6.091, 15.137], [8.93, 4.344, 16.17], [8.818, 0.56, 16.176], [5.828, 9.218, 16.616]]}, "structure_after_r2SCAN": {"cell_angstrom": [10.5, 10.5, 30.0], "elements": "Si Si O O Si O Si O Si Si O O O O O O Si O O Si O O Si O O O O O Si O O O O Si O O Si Si O O Si O Si Si O O Si Si O O O O O O Si O O O O O O O Si O O Si O Si Si O O Si O O O Hf Hf O Hf Hf O Hf Hf O O O O O O Hf O O O O O O O O O Hf Hf O O O Hf Hf O O O Hf O O O O Hf O Hf O O Hf Hf O Hf Hf Hf Hf O O O O O Hf O Hf O O O O O Hf O O O Hf O O O O Nb O Ge Nb O Nb O O O Nb O Ge O O O Ge O O O Ge O O", "tags": "10101111000111100010000110110000000110011110001110101001110001100001000111221222111212212211122122212112111212222121112212112121112222112121112211111111111111111111111111", "positions_angstrom": [[0.491, 3.798, 11.994], [3.743, 7.962, 6.4], [8.1, 6.735, 12.72], [6.683, 7.696, 8.295], [9.628, 6.37, 12.29], [1.278, 7.927, 9.671], [6.885, 0.218, 11.99], [2.715, 5.616, 9.453], [7.82, 4.75, 7.453], [2.595, 2.684, 7.73], [5.491, 1.182, 6.567], [2.79, 0.753, 12.837], [6.447, 4.34, 12.734], [5.678, 1.066, 12.788], [6.105, 10.113, 10.688], [7.615, 5.301, 8.972], [2.109, 6.927, 8.71], [10.08, 1.79, 8.566], [6.136, 6.394, 10.809], [6.416, 6.373, 9.18], [4.412, 10.348, 8.529], [3.906, 3.559, 8.049], [4.159, 0.345, 6.992], [8.343, 0.928, 11.598], [5.578, 8.129, 13.904], [9.396, 4.462, 7.29], [1.943, 4.504, 11.847], [4.19, 1.387, 10.736], [6.806, 7.455, 6.683], [1.114, 6.364, 7.578], [6.284, 1.548, 9.063], [2.072, 2.208, 9.166], [2.573, 7.153, 5.548], [4.028, 4.717, 9.17], [5.128, 5.672, 8.517], [0.081, 3.385, 10.496], [10.152, 8.037, 9.829], [6.64, 1.864, 7.498], [7.368, 5.939, 6.428], [2.373, 4.996, 14.312], [1.268, 1.066, 13.419], [9.823, 4.773, 12.501], [9.79, 0.115, 11.578], [9.496, 8.738, 6.755], [3.752, 9.564, 6.1], [1.523, 3.654, 7.056], [4.134, 1.563, 12.354], [0.585, 2.068, 9.745], [4.231, 5.643, 12.605], [0.493, 5.216, 5.36], [4.749, 4.198, 10.551], [6.892, 3.44, 7.22], [0.714, 2.536, 12.98], [9.544, 8.254, 8.317], [1.056, 6.641, 5.986], [9.748, 6.714, 10.69], [9.614, 9.222, 10.786], [0.488, 0.838, 10.749], [3.296, 7.754, 7.965], [2.926, 1.389, 6.839], [8.011, 1.134, 7.1], [10.573, -0.002, 13.015], [3.115, 4.51, 12.956], [10.473, 7.84, 5.803], [5.292, 7.533, 6.068], [9.605, 1.288, 7.072], [10.063, 10.273, 6.69], [5.195, 0.577, 9.751], [0.107, 3.94, 6.352], [7.954, 8.522, 6.213], [10.096, 2.412, 5.964], [5.475, 5.159, 11.678], [1.045, 0.367, 18.125], [8.499, 5.262, 17.432], [2.392, 3.764, 22.87], [9.111, 0.263, 24.252], [5.171, 3.756, 20.522], [5.11, 7.269, 22.676], [3.864, 0.265, 24.261], [6.525, 2.015, 23.151], [5.9, 8.96, 20.46], [10.445, 7.276, 20.602], [2.35, 0.658, 16.623], [10.362, 3.767, 22.666], [3.134, 0.026, 20.106], [10.361, 0.266, 22.669], [5.16, 2.018, 24.628], [5.841, 0.289, 18.544], [5.11, 0.269, 22.674], [1.278, 5.515, 23.151], [3.373, 9.579, 16.188], [10.073, 1.884, 19.566], [1.51, 2.102, 21.1], [10.359, 7.266, 22.666], [2.391, 7.267, 22.871], [10.211, 5.464, 15.549], [10.409, 2.018, 24.626], [7.969, 9.016, 24.675], [7.968, 5.511, 24.68], [7.01, 9.022, 18.515], [6.525, 9.015, 23.153], [3.843, 5.23, 20.317], [1.396, 1.041, 15.009], [2.718, 2.015, 24.687], [7.759, 5.489, 19.418], [10.162, 6.712, 17.189], [3.931, 4.705, 17.61], [2.719, 9.016, 24.686], [0.851, 9.02, 20.935], [3.863, 7.265, 24.263], [7.64, 0.265, 22.86], [5.11, 3.773, 22.676], [2.39, 0.265, 22.873], [3.385, 7.356, 19.181], [1.278, 2.015, 23.155], [6.192, 2.016, 21.096], [5.706, 5.48, 16.993], [4.411, 2.312, 19.378], [10.41, 9.011, 24.626], [9.114, 7.262, 24.252], [10.869, 3.668, 20.449], [7.967, 2.013, 24.674], [5.008, 0.456, 20.382], [4.897, 7.043, 20.371], [1.277, 9.014, 23.154], [5.531, 2.245, 17.67], [7.641, 3.765, 22.861], [6.221, 4.141, 18.701], [7.524, 9.536, 12.843], [3.925, 1.747, 16.697], [7.637, 7.263, 22.868], [3.863, 3.765, 24.262], [10.409, 5.512, 24.623], [9.113, 3.762, 24.25], [0.955, 5.586, 21.106], [8.589, 7.265, 19.888], [5.16, 5.516, 24.638], [0.709, 6.87, 18.832], [2.717, 5.516, 24.682], [1.202, 0.365, 20.119], [9.056, 4.391, 20.217], [6.373, 5.516, 20.985], [5.162, 9.018, 24.632], [6.523, 5.513, 23.159], [0.342, 8.18, 15.894], [7.6, 2.07, 17.602], [8.274, 3.563, 14.78], [2.883, 7.749, 14.419], [1.521, 6.676, 14.72], [8.395, 8.146, 14.886], [6.728, 4.333, 14.484], [2.602, 5.713, 18.421], [1.769, 6.259, 16.711], [9.231, 1.314, 17.922], [10.103, 2.87, 16.932], [8.741, 8.193, 17.418], [0.333, 7.012, 13.208], [4.684, 8.408, 15.588], [5.812, 3.646, 15.919], [9.31, 9.098, 15.957], [4.393, 6.868, 16.48], [8.491, -0.2, 18.847], [1.49, 4.284, 18.899], [7.286, 7.998, 13.596], [6.166, 6.876, 18.656], [3.873, 3.055, 12.982], [6.628, 5.925, 15.2], [9.257, 4.111, 16.115], [9.337, 0.27, 16.206], [6.134, 8.949, 16.654]]}, "run_times": ["melt and quench of 2 cells with the learned potential PET-MAD, 64 runs (170 atoms): 2,487 to 5,472 s each on 4 vCPUs (AMD EPYC, Intel Xeon).", "r²SCAN relaxation, 128 runs (170 atoms): 121 to 1,749 s each on 16 vCPUs (AMD EPYC, Intel Xeon).", "HSE06 single point, 4 runs (170 atoms): 461 to 986 s each on 16 vCPUs (AMD EPYC, Intel Xeon)."]}